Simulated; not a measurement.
{"formula": "YAgAu", "space_group": "Cmcm", "property": "relaxed structure and formation energy", "method": {"name": "r²SCAN", "program": "our DFT code", "known_error": "On alloys and other crystals with few anions or none in our tests, it missed measured formation enthalpies by 0.05 eV per atom and volumes by 1.5% on average. Its competing phases and elements may have used one too. Put on one zero, their energies agreed within 0.13 meV per atom in nine of ten, but about one magnetic run in fifty ended in another state."}, "notes": ["A learned potential took the relaxation's first steps, and DFT finished it. No distortion of lower symmetry was looked for, except any that an order of spins or orbitals brings, so the crystal may be unstable against one.", "The values with spin–orbit coupling rest on a further run, with no atom moved. All the others leave it out. In our tests on six compounds, our DFT code and VASP differed by 0.01 eV per atom on average in the coupling's effect on the formation energy.", "The hull is built from a list of measured and predicted phases of these elements, in the same method. Most of those were relaxed by a learned potential and then loosely by DFT, which in a few left the potential's cell as it was.", "In our tests the cohesive energies of 22 transition metals missed by 0.4 eV per atom on average, and a compound carries its elements' errors in proportion.", "The states at the Fermi level are averaged over about 0.1 eV.", "The formation energy is relative to hcp Y (ferromagnetic in r²SCAN, unlike the real metal; the moments lower that metal by about 40 meV per Y atom), fcc Ag and fcc Au."], "values": {"formation_energy_eV_per_atom": -0.651, "energy_above_hull_meV_per_atom": 0, "cohesive_energy_eV_per_atom": 4.12, "band_gap_eV": 0.0, "states_at_fermi_level_per_eV_per_atom": 0.36, "unenhanced_sommerfeld_coefficient_mJ_per_K2_per_mol_of_atoms": 0.86, "density_g_per_cm3": 10.36, "volume_Å3_per_atom": 21.04, "magnetic_order": "none", "formation_energy_with_spin_orbit_eV_per_atom": -0.663, "band_gap_with_spin_orbit_eV": 0.0, "states_at_fermi_level_with_spin_orbit_per_eV_per_atom": 0.35, "dimensions_of_bonding": 3, "is_polar": false, "nearest_neighbours_Å": {"Ag–Ag": 2.94, "Y–Au": 2.96}, "neighbours": {"Y": "5 Au (2 at 2.96, 2 at 3.02 and 1 at 3.05 Å) and 5 Ag (1 at 3.00, 2 at 3.05 and 2 at 3.15 Å)", "Ag": "2 Ag at 2.94 Å, 5 Y (1 at 3.00, 2 at 3.05 and 2 at 3.15 Å) and 3 Au (2 at 3.03 and 1 at 3.05 Å)", "Au": "5 Y (2 at 2.96, 2 at 3.02 and 1 at 3.05 Å), 3 Ag (2 at 3.03 and 1 at 3.05 Å) and 2 Au at 3.15 Å"}, "shortest_distances_of_other_pairs_Å": {"Y–Y": 3.73}, "lowest_mixture_of_other_formulas": [{"formula": "Y2AgAu3", "space_group": "P4mm", "share_of_atoms": 0.431, "formation_energy_eV_per_atom": -0.788, "structure_is_from": "OQMD"}, {"formula": "Y14Ag51", "space_group": "P-6", "share_of_atoms": 0.333, "formation_energy_eV_per_atom": -0.239, "structure_is_from": "the Materials Project"}, {"formula": "YAu", "space_group": "Cmcm", "share_of_atoms": 0.236, "formation_energy_eV_per_atom": -0.957, "structure_is_from": "the Materials Project"}], "energy_above_that_mixture_meV_per_atom": -6}, "structure": {"cell": {"a": 5.253, "b": 9.096, "c": 5.285}, "sites": [["Y", "4c", 0, 0.2404, 0.25], ["Ag", "4c", 0, 0.5704, 0.25], ["Au", "4c", 0, 0.9053, 0.25]], "relaxed_in": "r²SCAN", "before_relaxation": {"source": "a calculated one from the Open Quantum Materials Database", "space_group": "Cmcm", "cell": {"a": 5.28, "b": 9.165, "c": 5.308}, "sites": [["Y", "4c", 0, 0.2416, 0.25], ["Ag", "4c", 0, 0.5725, 0.25], ["Au", "4c", 0, 0.9063, 0.25]]}}, "notes_on_the_results": {"notes": ["Another structure of this formula, one built by analogy with a form of NdAgAu, in space group P-62m, lies 12 meV per atom above the crystal.", "The relaxed crystal is itself among the listed phases, one from OQMD.", "No lower state came from starting with parallel spins."]}, "run_times": {"relaxation_and_ground_state": ["The learned potential PET-MAD, first guess at the structure, which DFT may not use (6 atoms): 12 s on 4 vCPUs (Intel Xeon).", "Our DFT code, r²SCAN single point, 5 runs (6 atoms): from 9 s (300 k-points, light settings) to 16 s (672 k-points) on 4 vCPUs (AMD EPYC), summing to 67 s.", "Our DFT code, r²SCAN relaxation (6 atoms, 288 k-points, 4 steps): 24 s on 4 vCPUs (AMD EPYC).", "Our DFT code, r²SCAN relaxation (6 atoms, 672 k-points, 4 steps): 10 s on 16 vCPUs (AMD EPYC).", "Our DFT code, r²SCAN single point with band energies (6 atoms, 384 k-points, bands at 293 k-points): 10 s on 16 vCPUs (AMD EPYC).", "Our DFT code, r²SCAN single point with density of states (6 atoms, 180 k-points, 1,440-point k-mesh for the density of states): 25 s on 4 vCPUs (AMD EPYC).", "Our DFT code, r²SCAN+SOC single point with density of states (6 atoms, 180 k-points, 1,440-point k-mesh for the density of states): 23 s on 16 vCPUs (AMD EPYC).", "Together these used 20 vCPU-minutes."]}}